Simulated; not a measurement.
{"formula": "C12H8MoN2O4Zn", "space_group": "P2_1/m", "property": "orbital make-up of the electronic states", "method": {"name": "r²SCAN+rVV10, with Löwdin's projections of the states", "program": "our DFT code", "known_error": "In our tests on 61 crystals, our DFT code and VASP agreed within 0.05 eV on a centre and 1 point on a share nine times in ten, but another choice of orbitals often changes a share by 10 to 60% of itself, and typically moves a centre by 0.1 eV, or by 0.3 for an early metal's d and 0.7 for a metal's p."}, "notes": ["Our DFT code projects the states on free atoms' orbitals, made orthogonal by Löwdin's method, and our own script averages over energy, so counts and shares are approximate.", "A shell's centre is the mean energy of the middle 80% of its filled states, over all its element's atoms, and its marks are the means around their 10% and 90% points. Its count includes its share of the bonds, so a formally empty shell has one too.", "In our tests against measurement (in arXiv:1505.05245 and arXiv:2007.11150), r²SCAN put the d states of Zn and Cd 1.6 to 3.2 eV too high.", "Energies are from the valence-band top, and states are counted down to −12 eV, or −17 for Zn 3d. A shell may have gaps between its marks, so its centre is a mean and needn't be a level. Weight in a distant band can pull a mark far out, and the centre too.", "The shares of the highest filled and the lowest empty state are means over any states that are degenerate with them. Those within 0.3 eV can differ, since a flatter band nearby can outweigh that state.", "The rest of the states lies in shells that aren't named, such as most elements' outer s, or in no orbital, as between the atoms. Most metals' empty p shells aren't projected on, so their neighbours' counts and shares take in part of that weight.", "The remaining notes are on the crystal's structure and ground state.", "The gap in r²SCAN+rVV10 is typically 20 to 30% too narrow, by our tests."], "caution": "Some of these results are doubtful; see the notes after them.", "values": {"filled_shells": {"N 2p": {"electrons_per_atom": 3.6, "centre_eV": -4.49, "lower_mark_eV": -9.7, "upper_mark_eV": -0.8}, "H 1s": {"electrons_per_atom": 0.7, "centre_eV": -5.85, "lower_mark_eV": -10.1, "upper_mark_eV": -3.2}, "Zn 3d": {"electrons_per_atom": 9.9, "centre_eV": -4.31, "lower_mark_eV": -5.4, "upper_mark_eV": -2.1}, "Mo 4d": {"electrons_per_atom": 3.5, "centre_eV": -3.85, "lower_mark_eV": -5.4, "upper_mark_eV": -2.8}, "C 2p": {"electrons_per_atom": 2.8, "centre_eV": -5.0, "lower_mark_eV": -9.9, "upper_mark_eV": -1.1}, "O 2p": {"electrons_per_atom": 4.9, "centre_eV": -2.22, "lower_mark_eV": -5.0, "upper_mark_eV": -0.8}}, "shares_within_0.3_eV_of_the_valence_band_top_percent": {"C 2p": 86, "O 2p": 7, "N 2p": 6, "the rest": 1}, "shares_within_0.3_eV_of_the_conduction_band_bottom_percent": {"C 2p": 75, "N 2p": 19, "Mo 4d": 1, "O 2p": 1, "the rest": 4}, "shares_of_the_highest_filled_state_percent": {"C 2p": 84, "O 2p": 8, "N 2p": 7}, "shares_of_the_lowest_empty_state_percent": {"C 2p": 79, "N 2p": 17, "the rest": 4}}, "structure": {"cell": {"a": 8.681, "b": 6.336, "c": 10.572, "beta": 100.53}, "sites": [["N", "2e", 0.0669, 0.25, 0.3811], ["N", "2e", 0.1422, 0.25, 0.1461], ["H", "2e", 0.1325, 0.25, 0.5777], ["H", "2e", 0.1169, 0.25, 0.8273], ["H", "2e", 0.3079, 0.25, 0.0292], ["H", "2e", 0.5497, 0.25, 0.1894], ["H", "2e", 0.6183, 0.25, 0.9729], ["H", "2e", 0.6356, 0.25, 0.4299], ["H", "2e", 0.8272, 0.25, 0.8361], ["H", "2e", 0.8562, 0.25, 0.6173], ["Zn", "2e", 0.2896, 0.25, 0.3306], ["Mo", "2e", 0.4952, 0.25, 0.6768], ["C", "2e", 0.0331, 0.25, 0.4985], ["C", "2e", 0.0733, 0.25, 0.917], ["C", "2e", 0.1835, 0.25, 0.0318], ["C", "2e", 0.671, 0.25, 0.1774], ["C", "2e", 0.7093, 0.25, 0.0584], ["C", "2e", 0.7565, 0.25, 0.4161], ["C", "2e", 0.7893, 0.25, 0.2906], ["C", "2e", 0.8692, 0.25, 0.0431], ["C", "2e", 0.8787, 0.25, 0.5197], ["C", "2e", 0.9163, 0.25, 0.9226], ["C", "2e", 0.9485, 0.25, 0.2784], ["C", "2e", 0.9888, 0.25, 0.1529], ["O", "2e", 0.3568, 0.25, 0.775], ["O", "2e", 0.3972, 0.25, 0.5148], ["O", "4f", 0.3847, 0.5201, 0.2908]], "relaxed_in": "r²SCAN+rVV10", "starting_structure": "a measured one from the Crystallography Open Database"}, "ground_state": {"method": "r²SCAN+rVV10", "program": "our DFT code", "energy_above_hull_meV_per_atom": 165, "magnetic_order": "none"}, "notes_on_the_results": {"notes": ["What a shell has below the lowest energy that is counted, as in the 2s bands of N, O and F, is left out, so its count can be short. That limit may run through a band here, so the marks and centres of H 1s may depend on it."]}, "run_times": {"this_property": ["Our DFT code, r²SCAN+rVV10 single point with density of states (56 atoms, 36 k-points, 378-point k-mesh for the density of states): 2.0 min on 16 vCPUs (AMD EPYC)."]}}